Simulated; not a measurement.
{"formula": "VPd9In2", "space_group": "P4/mmm", "property": "electric field gradients and quadrupole couplings", "method": {"name": "r²SCAN", "program": "our DFT code", "known_error": "In our tests on 74 crystals, none a known magnet or with a U, 83 quadrupole couplings lay typically 10% from the measured ones, but small ones can be far off, and in four salts with nearly degenerate d orbitals Fe's Mössbauer splittings were mostly 1.6 to 3 times too large."}, "notes": ["The gradients are for atoms at rest. Vzz is the tensor's principal value of largest size. A coupling is the size of eQVzz/h, for the isotope's tabulated quadrupole moment Q (Stone, IAEA, INDC(NDS)-0833, 2021). A site's number counts its element's sites in the structure's order.", "Spin–orbit coupling is left out, which can move the gradients at and beside In. In our tests it moved some heavy elements' by next to nothing, and Bi's in Bi₂Se₃ by over half.", "At Pd1, Pd2, Pd3 and Pd4, a coarser mesh of k-points may change the gradient by up to a quarter, or by 0.04 × 10²¹ V/m² where it is small.", "The gradients are those of the magnetic state, whose order, uneven filling of the orbitals or slight distortion can give a site a gradient or an asymmetry that the structure's symmetry forbids. Where it makes a site's atoms differ, the largest is given. An NQR line leaves out the hyperfine field of that order, which would split it.", "The remaining notes are on the crystal's structure and ground state.", "r²SCAN can give a metal moments that are too large, or that the real one lacks, and can choose the wrong order."], "caution": "Some of these results are doubtful; see the notes after them.", "structure": {"cell": {"a": 3.94, "c": 11.959}, "sites": [["V", "1a", 0, 0, 0], ["Pd", "1c", 0.5, 0.5, 0], ["Pd", "2e", 0, 0.5, 0.5], ["Pd", "2h", 0.5, 0.5, 0.3275], ["Pd", "4i", 0, 0.5, 0.156], ["In", "2g", 0, 0, 0.3316]], "relaxed_in": "r²SCAN", "starting_structure": "a calculated one from the Alexandria database"}, "values": {"sites": {"V": {"Vzz_1e21_V_per_m2": null}, "Pd1": {"Vzz_1e21_V_per_m2": -8.35, "asymmetry": 0.0, "isotope": "105Pd", "quadrupole_coupling_size_MHz": 133, "highest_NQR_line_MHz": 40.0}, "Pd2": {"Vzz_1e21_V_per_m2": -4.75, "asymmetry": 0.21, "isotope": "105Pd", "quadrupole_coupling_size_MHz": 75.7, "highest_NQR_line_MHz": 22.5}, "Pd3": {"Vzz_1e21_V_per_m2": -5.67, "asymmetry": 0.0, "isotope": "105Pd", "quadrupole_coupling_size_MHz": 90.4, "highest_NQR_line_MHz": 27.1}, "Pd4": {"Vzz_1e21_V_per_m2": -6.74, "asymmetry": 0.17, "isotope": "105Pd", "quadrupole_coupling_size_MHz": 107, "highest_NQR_line_MHz": 32.1}, "In": {"Vzz_1e21_V_per_m2": 1.0, "asymmetry": 0.0, "Vzz_axis": "along c", "isotope": "115In", "quadrupole_coupling_size_MHz": 18.8, "highest_NQR_line_MHz": 3.13}}}, "ground_state": {"method": "r²SCAN", "program": "our DFT code", "energy_above_hull_meV_per_atom": 8, "magnetic_order": "antiferromagnetic"}, "notes_on_the_results": {"notes": ["In 10²¹ V/m², Vzz comes out as −0.2 (asymmetry 0.00) at V. That isn't given as a value, since it changes much with the k-points.", "At In, a coarser mesh of k-points changes the gradient by 7%.", "By Löwdin's projections, In's p orbital along the axis of Vzz holds 0.69 electrons, and the two across it 0.67 each on average. These counts move charge from anions to cations, so they compare only between sites with like neighbours, and to about 0.03 electron. In our tests an imbalance of under 0.2 electron followed the gradient poorly.", "The gradient at Pd1, Pd2, Pd3 and Pd4 is what is left of large parts that cancel. In our repeats of gradients over 0.3 × 10²¹ V/m² that passed our other checks, our DFT code's and VASP's sizes differed by over a quarter at 3 of 36 sites of Pd and 12 of 55 of Pt."]}, "run_times": {"this_property": ["Our DFT code, r²SCAN single point with electric field gradients, 2 runs (24 atoms, spin-polarised): 1.8 min (243 k-points) and 5.7 min (512 k-points) on 16 vCPUs (AMD EPYC).", "Our DFT code, r²SCAN single point with electric field gradients (24 atoms, 512 k-points, spin-polarised): 10 min on 32 vCPUs (Intel Xeon).", "Our DFT code, r²SCAN single point (24 atoms, 243 k-points, spin-polarised): 2.2 min on 16 vCPUs (AMD EPYC).", "Together these used 8.1 vCPU-hours."]}}